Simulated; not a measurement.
{"formula": "Ca3(BH4)3(BO3)", "space_group": "Cmc2_1", "property": "a calculation that gave no result", "of": {"calculation": "a search for hops in a learned potential", "settings": {"ion": "Ca", "by": "interstitial"}}, "method": {"name": "a search for hops in a learned potential, for the crystal as relaxed in r²SCAN", "program": "UPET 0.3.1, and the DFT code"}, "notes": ["The remaining notes are on the crystal's structure and ground state.", "The gap in r²SCAN is typically 20 to 30% too narrow, by our tests."], "structure": {"cell": {"a": 8.937, "b": 7.999, "c": 11.748}, "sites": [["Ca", "4a", 0, 0.0793, 0], ["Ca", "8b", 0.2318, 0.2217, 0.2684], ["H", "4a", 0, 0.3508, 0.7928], ["H", "4a", 0, 0.4105, 0.3339], ["H", "8b", 0.1088, 0.4879, 0.1932], ["H", "8b", 0.1245, 0.2405, 0.4523], ["H", "8b", 0.1623, 0.3356, 0.979], ["H", "8b", 0.1799, 0.1238, 0.5945], ["H", "8b", 0.2442, 0.3575, 0.5643], ["B", "4a", 0, -0.001, 0.7758], ["B", "4a", 0, 0.4931, 0.754], ["B", "8b", 0.2235, 0.2213, 0.5216], ["O", "4a", 0, 0.1233, 0.1932], ["O", "8b", 0.1329, 0.0485, 0.8241]], "relaxed_in": "r²SCAN", "starting_structure": "a calculated one from the Materials Project"}, "ground_state": {"method": "r²SCAN", "program": "dft", "energy_above_hull_meV_per_atom": 0, "magnetic_order": "none"}, "notes_on_the_results": {"notes": ["No barrier is given for interstitial Ca in all three directions, since the search in the learned potential failed to reach the saddle of a hop that may decide the barrier, and a second search, in PET-OMat, gave no sound path either. So DFT had no sound path to calculate. The search ran in the learned potential PET-MAD, in a supercell of 88 atoms that repeats every 8.0 Å, with the crystal's lattice held. The interstitial and its saddles were then relaxed again in a cell of 176 atoms (12.0 Å), whose energies are given. The potential has no notion of charge. The interstitial can rest in several forms. Form A is at (0.00, 0.54, 0.02), with 9 H at 2.27 to 2.35 Å, 1 more H at 2.65 Å and 4 B at 2.72 to 2.94 Å. Form B, which is 1.03 eV higher, is at (0.39, 0.06, 0.43), with 7 H at 2.20 to 2.52 Å and 2 O at 2.34 to 2.39 Å (8 atoms of H and O have moved up to 1.4 Å). Form C, which is 0.05 eV higher, is at (0.28, 0.03, 0.01), with 8 H at 2.19 to 2.54 Å, 2 O at 2.41 to 2.54 Å and 3 B at 2.49 to 2.87 Å (6 atoms of H have moved up to 1.5 Å). Energies are counted from the interstitial's lowest form. The interstitial's lowest hops are one from form A to form A, in which 2 atoms move together, by 4.31 and 4.04 Å, with its saddle at 1.10 eV (2.52 in the smaller cell); one from form B to form B, in which 2 atoms move together, by 3.72 and 3.16 Å, at 1.65 eV; one from form B to form B, in which 2 atoms move together, by 4.13 and 3.49 Å, at 1.83 eV (2.29 in the smaller cell); one from form B to form B, in which 2 atoms move together, by 4.54 and 2.70 Å, at 1.84 eV (2.28 in the smaller cell); one from form A to form B, in which 2 atoms move together, by 4.04 and 2.70 Å, at 1.84 eV (2.29 in the smaller cell). Of 58 candidate hops, 27 were followed to a saddle. The search dropped 1 of the 58 beforehand, for lying over about 5 eV halfway or for sliding to another resting place. As the potential relaxes them, without DFT, the hops that it followed to a saddle cross the crystal in all three directions at 2.11 eV, which is at best an upper limit. That figure doesn't count as a value. Halfway along, and roughly relaxed by the potential in the smaller cell, 4 hops whose saddles weren't reached lie at 0.16 eV (though its saddle is probably over 1.45), 0.38 eV (though its saddle is probably over 1.02), 1.35 eV (though its saddle is probably over 1.45) and 1.56 eV. The search broke down there, so that is no result. The search was then repeated with PET-OMat as the potential. As the potential relaxes them, without DFT, the hops that it followed to a saddle cross the crystal in all three directions at 1.76 eV, which is at best an upper limit. That figure doesn't count as a value. Halfway along, and roughly relaxed by the potential in the smaller cell, 4 hops whose saddles weren't reached lie at 0.39 eV (though its saddle is probably over 1.45), 0.44 eV (though its saddle is probably over 1.05), 1.38 eV (though its saddle is probably over 1.45) and 1.39 eV (though its saddle is probably over 1.45). The search broke down there, so that is no result. Every barrier, place, length and energy here, but the perfect crystal's, comes from structures that the learned potential relaxed and DFT didn't. Fixed settings of the search for hops, unless a run says otherwise: BFGS relaxes the defect's forms to 0.015 eV/Å or for 150 steps, whichever comes first. Each hop is first relaxed halfway along, in up to 5 of the roomiest ways past the atoms in between. Only hops that may bear on a barrier, and a few more, get a band, by one of those ways. Another way gets one only if its middle lies below that band's top, so a lower way can be missed. A band starts with 5 to 9 images between its ends, and has springs of 1 eV/Å² and the improved tangent. FIRE moves it to 0.3 eV/Å or for 25 steps, and then, with its top image climbing and looser limits for the others, to 0.04 eV/Å or for 80 steps. A band that passes a resting place is split there. A top image that hasn't settled is then moved on its own, by BFGS. A hop is given up if its ends relax to other places, if over 0.12 eV/Å is left on its top image, or if an atom jumps over 2.2 Å between images. In a larger cell BFGS relaxes each form and saddle to 0.01 eV/Å or for 110 steps, with a saddle kept from moving along its unstable mode, or along its band if none is found. It counts as lost there if its fastest atom's distance to one of its 4 nearest neighbours changes by over 0.3 Å. Any band still running 120 minutes into the search is stopped, and so is any relaxation at 180 minutes. Fixed settings of the denser bands in PET-MAD: up to 12 hops that still have no saddle, and may decide the easiest path or the barrier that was asked for, get such bands from two starts, and keep the lower. Those have 7 to 35 images between their ends, whatever number the run has set, and springs of 5 eV/Å². FIRE moves them whole for up to 250 steps, and only then do their top images climb, by BFGS. They are given up 220 minutes into the search, and in this potential the search's other two limits on time are 180 minutes longer than usual. Within one search, any second potential only recalculates the energies, with no atom moved, and its figures aren't given here."]}, "run_times": {"this_calculation": ["The learned potential PET-MAD, relaxations and nudged elastic bands for an interstitial's hops, then single points of the smaller cell in PET-OMat (89 atoms, at least 27 paths, minima and saddles relaxed again with 177 atoms): 5.4 h on 16 vCPUs (AMD EPYC).", "The learned potential PET-OMat, relaxations and nudged elastic bands for an interstitial's hops, then single points of the smaller cell in PET-MAD (89 atoms, at least 27 paths, minima and saddles relaxed again with 177 atoms): 3.9 h on 16 vCPUs (Intel Xeon).", "Together these used 149 vCPU-hours."]}}